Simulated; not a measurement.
{"formula": "AcNi3Cu2", "space_group": "P6/mmm", "property": "relaxed structure and formation energy", "method": {"name": "r²SCAN", "program": "dft", "known_error": "On alloys and other crystals with few anions or none in our tests, it missed measured formation enthalpies by 0.05 eV per atom and volumes by 1.5% on average."}, "notes": ["A learned potential took the relaxation's first steps, and DFT finished it. No distortion of lower symmetry was looked for, except any that an order of spins or orbitals brings, so the crystal may be unstable against one.", "The values with spin–orbit coupling rest on a further run, with no atom moved. All the others leave it out.", "The hull is built from a list of measured and predicted phases of these elements, in the same method. Most of those were relaxed by a learned potential and then loosely by DFT, which in a few left the potential's cell as it was.", "In our tests the cohesive energies of 22 transition metals missed by 0.4 eV per atom on average, and a compound carries its elements' errors in proportion.", "The states at the Fermi level are averaged over about 0.1 eV.", "The formation energy is relative to fcc Ac, ferromagnetic fcc Ni and fcc Cu.", "Our list of phases has no other structure of this formula, so none was compared.", "Actinium has no stable isotope, so this crystal is radioactive."], "values": {"formation_energy_eV_per_atom": -0.161, "energy_above_hull_meV_per_atom": 0, "cohesive_energy_eV_per_atom": 4.37, "band_gap_eV": 0.0, "states_at_fermi_level_per_eV_per_atom": 0.55, "unenhanced_sommerfeld_coefficient_mJ_per_K2_per_mol_of_atoms": 1.29, "density_g_per_cm3": 9.75, "volume_Å3_per_atom": 15.05, "magnetic_order": "none", "formation_energy_with_spin_orbit_eV_per_atom": -0.17, "band_gap_with_spin_orbit_eV": 0.0, "states_at_fermi_level_with_spin_orbit_per_eV_per_atom": 0.56, "dimensions_of_bonding": 3, "is_polar": false, "nearest_neighbours_Å": {"Ni–Cu": 2.46, "Ac–Cu": 2.98}, "neighbours": {"Ac": "6 Cu at 2.98 Å, 12 Ni at 3.24 Å and 2 Ac at 3.92 Å", "Ni": "4 Cu at 2.46 Å, 4 Ni at 2.58 Å and 4 Ac at 3.24 Å [icosahedron]", "Cu": "6 Ni at 2.46 Å, 3 Ac at 2.98 Å and 3 Cu at 2.98 Å"}, "lowest_mixture_of_other_formulas": [{"formula": "Ac2Ni5Cu5", "space_group": "Pmmm", "share_of_atoms": 0.727, "formation_energy_eV_per_atom": -0.161, "structure_is_by_analogy": true}, {"formula": "Ac3Ni13Cu2", "space_group": "P6/mmm", "share_of_atoms": 0.273, "formation_energy_eV_per_atom": -0.158, "structure_is_by_analogy": true}], "energy_above_that_mixture_meV_per_atom": 0}, "structure": {"cell": {"a": 5.157, "c": 3.922}, "sites": [["Ac", "1a", 0, 0, 0], ["Ni", "3g", 0.5, 0, 0.5], ["Cu", "2c", "1/3", "2/3", 0]], "relaxed_in": "r²SCAN", "before_relaxation": {"source": "a calculated one from the Alexandria database", "space_group": "P6/mmm", "cell": {"a": 5.202, "c": 3.965}, "sites": [["Ac", "1a", 0, 0, 0], ["Ni", "3g", 0.5, 0, 0.5], ["Cu", "2c", "1/3", "2/3", 0]]}}, "notes_on_the_results": {"notes": ["The relaxed crystal is itself among the listed phases, one built by analogy with a form of LaNi₃Cu₂.", "No lower state came from starting with parallel or opposed spins."]}, "run_times": {"relaxation_and_ground_state": ["The learned potential PET-OMat, first guess at the structure, which DFT may not use (6 atoms): 8 s on 4 vCPUs (Intel Xeon).", "r²SCAN single point, 12 runs: from 10 s (6 atoms, 441 k-points, light settings) to 4.3 min (12 atoms, 216 k-points, spin-polarised, light settings) on 4 vCPUs (Intel Xeon), summing to 11 min.", "r²SCAN single point, 2 runs (12 atoms, spin-polarised, light settings): 24 s (240 k-points) and 28 s (245 k-points) on 16 vCPUs.", "r²SCAN relaxation (6 atoms, 490 k-points, 5 steps): 48 s on 4 vCPUs (Intel Xeon).", "r²SCAN single point with band energies (6 atoms, 640 k-points, bands at 213 k-points): 38 s on 4 vCPUs (Intel Xeon).", "r²SCAN single point with density of states (6 atoms, 288 k-points, 2,304-point k-mesh for the density of states): 21 s on 4 vCPUs (Intel Xeon).", "r²SCAN+SOC single point with density of states (6 atoms, 288 k-points, 2,304-point k-mesh for the density of states): 58 s on 16 vCPUs (AMD EPYC).", "Together these used 79 vCPU-minutes."]}}